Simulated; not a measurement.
{"formula": "TaMn2", "space_group": "P6_3/mmc", "property": "magnetic ground state among collinear orders", "method": {"name": "r²SCAN", "program": "dft", "known_error": "On metals of V to Ni other than oxides and halides in our tests, it told rightly whether a magnet has a net moment or is an antiferromagnet in 82 of 96, made strong magnets' net moments 14% too large on average, and gave moments to 13 of 22 that have no magnetic order. Its competing phases and elements may have used one too. Put on one zero, their energies agreed within 0.13 meV per atom in nine of ten, but about one magnetic run in fifty ended in another state."}, "notes": ["The moments are spins alone, and a site's is that within a sphere whose radius is about 0.4 of its atom's shortest bond.", "A label such as Mn1 counts that element's sites, in the structure's order.", "The values with spin–orbit coupling rest on a further run, with no atom moved and the spins started along c. All the others leave it out.", "r²SCAN can give a metal moments that are too large, or that the real one lacks, and can choose the wrong order."], "caution": "Some of these results are doubtful; see the notes after them.", "structure": {"cell": {"a": 4.972, "c": 7.988}, "sites": [["Ta", "4f", "1/3", "2/3", 0.0683], ["Mn", "2a", 0, 0, 0], ["Mn", "6h", 0.8284, 0.6568, 0.25]], "relaxed_in": "r²SCAN", "starting_structure": "a calculated one from the Materials Project"}, "values": {"magnetic_order": "antiferromagnetic", "kind_of_order_is_decided_in_this_method": true, "net_moment_μB_per_formula_unit": 0.0, "site_moments_μB": {"Mn1": [2.65, -2.65], "Mn2": [2.76, -2.76]}, "with_spin_orbit": {"sizes_of_spin_moments_μB": {"Mn": {"from": 2.64, "to": 2.76}}}, "without_it_on_the_same_k_points": {"sizes_of_spin_moments_μB": {"Mn": {"from": 2.65, "to": 2.77}}}, "list_of_orders": [{"order": "the ground state's order (spins opposed in 2/3 of the Mn2–Mn2 pairs at 2.41 Å and all of the Mn1–Mn2 pairs at 2.48 Å)", "energy_meV_per_magnetic_atom": -126}, {"order": "spins opposed in 2/3 of the Mn2–Mn2 pairs at 2.41 Å and none of the Mn1–Mn2 pairs at 2.48 Å (1.0 to 2.5 μB on Mn)", "energy_meV_per_magnetic_atom": -64}, {"order": "spins opposed in none of the Mn2–Mn2 pairs at 2.41 Å and all of the Mn1–Mn2 pairs at 2.48 Å", "energy_meV_per_magnetic_atom": -62}, {"order": "parallel spins on Mn2 with Ta opposed (0.5 to 2.3 μB on Mn)", "energy_meV_per_magnetic_atom": 0}]}, "ground_state": {"method": "r²SCAN", "program": "dft", "energy_above_hull_meV_per_atom": 0}, "notes_on_the_results": {"notes": ["By their coarse meshes of k-points, the list's energies can be several meV off.", "Spins are opposed in 2/3 of the Mn2–Mn2 pairs at 2.41 Å and in all of the Mn1–Mn2 pairs at 2.48 Å.", "This is the lowest state found from 41 collinear starts. The list's distances and energies, per Mn, are from rougher runs with fewer k-points, on one structure close to the final one. With the two compared states relaxed and with the full k-points, this state lies 90 meV per Mn below parallel spins. The list leaves out further states, from −52 up.", "By our own fit to the orders' energies, the couplings compete. So a non-collinear order, which this search leaves out, may be lower.", "In its magnetic order, a distortion strains the crystal by up to 1.1% and shifts atoms by up to 0.06 Å, which is averaged out in the structure that is given."]}}